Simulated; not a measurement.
{"formula": "BaF2", "space_group": "Fm-3m", "property": "the cohesive energy, and the share of it that comes from correlation", "method": {"name": "AFQMC on cohesion, starting from the crystal as relaxed in r²SCAN", "program": "Our DFT code; VASP 6.6.1", "as_run": ["Our DFT code calculated the energy by auxiliary-field quantum Monte Carlo (AFQMC) for the structure that r²SCAN relaxed, in a supercell of 6 atoms at one k-point, with a basis made from PBEsol's orbitals. VASP carried it to the infinite crystal by the random-phase approximation (RPA) on Hartree–Fock orbitals."], "by_quantity": ["cohesive energy: AFQMC"], "in_general": "Auxiliary-field quantum Monte Carlo (AFQMC), without a constraint, in a supercell of up to 168 electrons, carried to the infinite crystal by Hartree–Fock and the random-phase approximation (RPA). It leaves out vibrations and spin–orbit coupling. Our DFT code does the random walk, with harder atomic datasets than a ground state's, at their own cutoff. VASP gives Hartree–Fock and the RPA. Our own scripts choose the supercells, extrapolate in the basis and the k-mesh, and add the parts.", "caveats": ["The error is judged from tests against measurements, the walk's noise and the supercell's shape."]}, "notes": ["Our DFT code calculated the energy by auxiliary-field quantum Monte Carlo (AFQMC) for the structure that r²SCAN relaxed, in a supercell of 6 atoms at one k-point, with a basis made from PBEsol's orbitals. VASP carried it to the infinite crystal by the random-phase approximation (RPA) on Hartree–Fock orbitals.", "The error is judged from tests against measurements, the walk's noise and the supercell's shape. Much of it cancels between two forms of one formula, whose corrections have differed by about 0.02 eV per atom in our runs. The walk had 143 orbitals, and was carried to a complete basis by walking with more for each electron in a cell of 3 atoms."], "caution": "Some of these results are doubtful; see the notes after them.", "values": {"cohesive_energy_by_AFQMC_in_eV_per_atom": 5.36, "correction_by_AFQMC_to_the_cohesive_energy_in_eV_per_atom": -0.09, "share_of_the_cohesive_energy_that_comes_from_correlation_in_%": 25}, "structure": {"cell": {"a": 6.195}, "sites": [["Ba", "4a", 0, 0, 0], ["F", "8c", 0.25, 0.25, 0.25]], "relaxed_in": "r²SCAN", "starting_structure": "a measured one from the Crystallography Open Database"}, "notes_on_the_results": {"notes": ["Cohesive energy by AFQMC: 5.36 ± 0.08 eV per atom, from free atoms that are calculated in the same way, without zero-point motion.", "r²SCAN itself gives 5.45 eV per atom, so the correction by AFQMC is −0.09 ± 0.08.", "That correction is under twice its error, so it doesn't quite settle whether the two methods disagree.", "On the same structure, Hartree–Fock gives 4.04 eV per atom, and with the RPA's correlation on its orbitals it gives 5.17. The walk adds 0.19 to that, since the RPA overstates the free atoms' correlation more than the crystal's. So correlation gives 25 ± 1% of the cohesive energy."], "on_the_method": {"uncertainty_of_the_calculation": {"cohesive energy": "0.08 eV per atom"}}}, "run_times": {"this_calculation": ["Our DFT code, PBEsol ground state (3 atoms, 4×4×4 k-mesh): 4 s on 4 vCPUs (Intel Xeon).", "Our DFT code, free-projection AFQMC energy with its PBEsol orbitals, 4 runs (1 k-point): from 2.9 min (3 atoms, 22 correlated electrons, 72 orbitals, statistical error of 1.3 meV per atom) to 12 min (3 atoms, 22 correlated electrons, 253 orbitals, statistical error of 1.9 meV per atom) on 16 vCPUs (Intel Xeon), summing to 25 min."]}}